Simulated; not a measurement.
{"series": "Competing phases: rutile TiO₂ with 1 M for Ti and 1 F for O in 8 formula units, in the lowest arrangement found, stress-free", "what_changes": "M", "about": "These values are gathered from the members' own records, and the series may have further members that aren't given here. A pair of members is compared in the methods that have both. The methods disagree on it if two put it in opposite orders, each by more than any stated margin, and it's otherwise too close to tell if one is within that margin. Signs are counted likewise. A percentage is null where the mean size is within the margin. Agreement between methods doesn't show that they're right.", "quantities": [{"quantity": "the anatase phase's energy over the rutile one's, in meV per formula unit", "methods_and_checks": ["DFT in VASP at 0 K, in small ordered cells, from structures that the learned potential PET-MAD proposed. Each functional has its own relaxations, but for HSE06, which is on the r²SCAN+rVV10 structures. Of the checks against measurements that bear on such cells, r²SCAN+rVV10 passed none and missed 1, as the members' records say. A doped cell is one arrangement in one shape of cell, either of which can decide the sign of a change. Every method here puts undoped anatase, brookite and α-PbO₂-type TiO₂ below rutile, though all three are measured to lie above it."], "members": [{"member": "Al", "r²SCAN+rVV10": 28.5, "PBEsol": -26.0, "LDA": 1.1, "HSE06": -50.2}, {"member": "B", "r²SCAN+rVV10": 44.7, "PBEsol": -5.7, "LDA": 22.8, "HSE06": -27.5}, {"member": "Bi", "r²SCAN+rVV10": -39.8, "PBEsol": -76.2, "LDA": -71.5, "HSE06": -106.9}, {"member": "Dy", "note": "From some starts the learned potential relaxed the anatase cell into another structure, which it put about 8 meV per formula unit lower, so that cell is probably only metastable. ", "r²SCAN+rVV10": -29.7, "PBEsol": -80.3, "LDA": -61.2, "HSE06": -113.1}, {"member": "Er", "r²SCAN+rVV10": -18.1, "PBEsol": -72.2, "LDA": -49.4, "HSE06": -104.9}, {"member": "Gd", "note": "The rutile cell ends in another form in the LDA than in r²SCAN+rVV10 and PBEsol, so their values are for different structures, in which some distances differ by about 1.8 Å or more, even at one volume. The rutile cell is partly rebuilt, since in PBEsol its framework has 1 bond that the ideal phase lacks. ", "r²SCAN+rVV10": -41.3, "PBEsol": -86.4, "LDA": -69.5, "HSE06": -117.3}, {"member": "In", "r²SCAN+rVV10": 37.3, "PBEsol": -24.6, "LDA": 7.8, "HSE06": -55.8}, {"member": "La", "note": "The rutile cell is partly rebuilt, since its framework has 1 bond that the ideal phase lacks.", "r²SCAN+rVV10": -46.0, "PBEsol": -67.8, "LDA": -77.5, "HSE06": -73.3}, {"member": "Lu", "r²SCAN+rVV10": -3.2, "PBEsol": -60.3, "LDA": -30.6, "HSE06": -96.8}, {"member": "Nd", "note": "The rutile cell is partly rebuilt, since its framework has 1 bond that the ideal phase lacks. ", "r²SCAN+rVV10": -49.7, "PBEsol": -74.8, "LDA": -81.7, "HSE06": -89.5}, {"member": "Sc", "r²SCAN+rVV10": 18.6, "PBEsol": -40.3, "LDA": -10.5, "HSE06": -68.3}, {"member": "Y", "r²SCAN+rVV10": -27.2, "PBEsol": -78.0, "LDA": -58.0, "HSE06": -109.9}], "agreement": {"margin": 1.5, "all methods": {"on_each_member's_sign": {"agree": 8, "disagree": 4}, "on_each_pair's_order": {"agree": 50, "disagree": 16}}, "PBEsol against r²SCAN+rVV10": {"on_each_member's_sign": {"agree": 8, "disagree": 4}, "on_each_pair's_order": {"agree": 53, "disagree": 10, "too_close_to_tell": 3}, "mean_difference": -47.2, "mean_absolute_difference_as_percent_of_the_mean_size": 147.5, "mean_absolute_difference_in_changes_between_members_as_percent_of_their_mean_size": 35.7}, "LDA against r²SCAN+rVV10": {"on_each_member's_sign": {"agree": 10, "disagree": 1, "too_close_to_tell": 1}, "on_each_pair's_order": {"agree": 65, "disagree": 0, "too_close_to_tell": 1}, "mean_difference": -29.4, "mean_absolute_difference_as_percent_of_the_mean_size": 91.7, "mean_absolute_difference_in_changes_between_members_as_percent_of_their_mean_size": 7.6}, "HSE06 against r²SCAN+rVV10": {"on_each_member's_sign": {"agree": 8, "disagree": 4}, "on_each_pair's_order": {"agree": 50, "disagree": 15, "too_close_to_tell": 1}, "mean_difference": -74.0, "mean_absolute_difference_as_percent_of_the_mean_size": 231.1, "mean_absolute_difference_in_changes_between_members_as_percent_of_their_mean_size": 54.4}}}, {"quantity": "the α-PbO₂-type phase's energy over the rutile one's, in meV per formula unit", "methods_and_checks": ["DFT in VASP at 0 K, in small ordered cells, from structures that the learned potential PET-MAD proposed. Each functional has its own relaxations, but for HSE06, which is on the r²SCAN+rVV10 structures. Of the checks against measurements that bear on such cells, r²SCAN+rVV10 passed none and missed 1, as the members' records say. A doped cell is one arrangement in one shape of cell, either of which can decide the sign of a change. Every method here puts undoped anatase, brookite and α-PbO₂-type TiO₂ below rutile, though all three are measured to lie above it."], "members": [{"member": "Al", "r²SCAN+rVV10": -11.3, "PBEsol": -6.0, "LDA": -14.3, "HSE06": 11.1}, {"member": "B", "r²SCAN+rVV10": 4.0, "PBEsol": 9.8, "LDA": 2.9, "HSE06": 22.8}, {"member": "Bi", "note": "The α-PbO₂-type cell is partly rebuilt, since its framework has 1 bond that the ideal phase lacks.", "r²SCAN+rVV10": -38.1, "PBEsol": -10.8, "LDA": -40.8, "HSE06": 10.4}, {"member": "Dy", "note": "The α-PbO₂-type cell is partly rebuilt, since its framework has 2 bonds that the ideal phase lacks. ", "r²SCAN+rVV10": -49.5, "PBEsol": -33.1, "LDA": -53.8, "HSE06": -16.7}, {"member": "Er", "note": "The α-PbO₂-type cell ends in another form in PBEsol than in r²SCAN+rVV10 and the LDA, so their values are for different structures, in which some distances differ by about 0.6 Å or more, even at one volume. The α-PbO₂-type cell is partly rebuilt, since in the LDA its framework has 1 bond that the ideal phase lacks. HSE06's energy for the α-PbO₂-type cell isn't for the form that r²SCAN+rVV10 kept, but for another of that functional's relaxed forms, which HSE06 puts 4 meV per formula unit lower. ", "r²SCAN+rVV10": -41.9, "PBEsol": -28.1, "LDA": -48.0, "HSE06": -11.6}, {"member": "Gd", "note": "The rutile cell ends in another form in the LDA than in r²SCAN+rVV10 and PBEsol, so their values are for different structures, in which some distances differ by about 1.8 Å or more, even at one volume. The rutile cell is partly rebuilt, since in PBEsol its framework has 1 bond that the ideal phase lacks. The α-PbO₂-type cell is partly rebuilt, since its framework has 1 bond that the ideal phase lacks. ", "r²SCAN+rVV10": -58.0, "PBEsol": -35.6, "LDA": -58.4, "HSE06": -16.6}, {"member": "In", "r²SCAN+rVV10": -19.9, "PBEsol": -12.9, "LDA": -21.6, "HSE06": 0.9}, {"member": "La", "note": "The rutile cell is partly rebuilt, since its framework has 1 bond that the ideal phase lacks. The α-PbO₂-type cell may be better seen as another phase, since in r²SCAN+rVV10 2 of its Ti's octahedra have twisted into trigonal prisms. The α-PbO₂-type cell is partly rebuilt, since its framework has 5 bonds that the ideal phase lacks.", "r²SCAN+rVV10": -48.6, "PBEsol": -14.4, "LDA": -74.7, "HSE06": 48.2}, {"member": "Lu", "r²SCAN+rVV10": -32.5, "PBEsol": -22.5, "LDA": -34.8, "HSE06": -8.4}, {"member": "Nd", "note": "The rutile cell is partly rebuilt, since its framework has 1 bond that the ideal phase lacks. The α-PbO₂-type cell may be better seen as another phase, since in r²SCAN+rVV10 2 of its Ti's octahedra have twisted into trigonal prisms. The α-PbO₂-type cell is partly rebuilt, since its framework has 4 bonds that the ideal phase lacks. ", "r²SCAN+rVV10": -57.4, "PBEsol": -24.1, "LDA": -83.6}, {"member": "Sc", "r²SCAN+rVV10": -17.0, "PBEsol": -10.7, "LDA": -19.4, "HSE06": 4.8}, {"member": "Y", "note": "The α-PbO₂-type cell is partly rebuilt, since its framework has 1 bond that the ideal phase lacks.", "r²SCAN+rVV10": -43.9, "PBEsol": -28.0, "LDA": -46.8, "HSE06": -11.6}], "agreement": {"margin": 1.5, "all methods": {"on_each_member's_sign": {"agree": 7, "disagree": 4, "too_close_to_tell": 1}, "on_each_pair's_order": {"agree": 46, "disagree": 17, "too_close_to_tell": 3}}, "PBEsol against r²SCAN+rVV10": {"on_each_member's_sign": {"agree": 12, "disagree": 0}, "on_each_pair's_order": {"agree": 53, "disagree": 8, "too_close_to_tell": 5}, "mean_difference": 16.5, "mean_absolute_difference_as_percent_of_the_mean_size": 46.8, "mean_absolute_difference_in_changes_between_members_as_percent_of_their_mean_size": 53.8}, "LDA against r²SCAN+rVV10": {"on_each_member's_sign": {"agree": 12, "disagree": 0}, "on_each_pair's_order": {"agree": 62, "disagree": 1, "too_close_to_tell": 3}, "mean_difference": -6.6, "mean_absolute_difference_as_percent_of_the_mean_size": 18.8, "mean_absolute_difference_in_changes_between_members_as_percent_of_their_mean_size": 36.6}, "HSE06 against r²SCAN+rVV10": {"on_each_member's_sign": {"agree": 6, "disagree": 4, "too_close_to_tell": 1}, "on_each_pair's_order": {"agree": 40, "disagree": 11, "too_close_to_tell": 4}, "mean_difference": 35.5, "mean_absolute_difference_as_percent_of_the_mean_size": 106.9, "mean_absolute_difference_in_changes_between_members_as_percent_of_their_mean_size": 95.7}}}]}